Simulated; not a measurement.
{"formula": "Cs2NbBr4F2", "space_group": "C2/m", "property": "effective masses", "method": {"name": "r²SCAN+rVV10 without spin–orbit coupling or phonons, as the bare bands' conductivity masses, averaged over each edge's carriers at 300 K", "program": "The DFT code and BoltzTraP2 26.3.1"}, "notes": ["A carrier's mass is the harmonic mean over directions.", "The distance to the next band is the least at one k-point, among the states within 0.1 eV of the edge.", "The moments are held in their order, which a real crystal may have lost at 300 K. Another order, even of nearly the same energy, can halve or double a heavy mass.", "Values are capped at 50 mₑ. A heavier mass is only rough, and the interpolation's noise can make it far too light.", "The remaining notes are on the crystal's structure and ground state.", "Without a U, the gap in r²SCAN+rVV10 of a compound with moments on an open d shell can be several times too narrow.", "r²SCAN+rVV10 can choose the wrong magnetic order, or give one to a crystal that really has none."], "caution": "Some of these results are doubtful; see the notes after them.", "structure": {"cell": {"a": 9.865, "b": 10.727, "c": 7.298, "beta": 132.2}, "sites": [["Cs", "4g", 0, 0.2109, 0], ["Nb", "2c", 0, 0, 0.5], ["Br", "4h", 0, 0.2444, 0.5], ["Br", "4i", 0.288, 0, 0.9741], ["F", "4i", 0.1468, 0, 0.4169]], "relaxed_in": "r²SCAN+rVV10", "starting_structure": "a calculated one, made by putting other elements into a structure from the Materials Project or the Crystallography Open Database and relaxing it with the learned potential PET-OMat"}, "values": {"electron_mass_mₑ": 26, "electron_masses_by_direction_mₑ": {"along b": 16, "along a": 20, "normal to the ab plane": "over 50"}, "electron_density_of_states_mass_mₑ": 12, "effective_density_of_conduction_states_at_300_K_per_cm3": 1e+21, "distance_to_the_next_conduction_band_of_its_spin_eV": 0.0, "hole_mass_mₑ": 35, "hole_masses_by_direction_mₑ": {"along b": 23, "at 20° from a": 48, "at 20° from the normal to the ab plane": 48}, "hole_density_of_states_mass_mₑ": 12, "effective_density_of_valence_states_at_300_K_per_cm3": 9.8e+20, "distance_to_the_next_valence_band_of_its_spin_eV": 1.55}, "ground_state": {"method": "r²SCAN+rVV10", "program": "dft", "energy_above_hull_meV_per_atom": 3, "magnetic_order": "antiferromagnetic"}, "notes_on_the_results": {"notes": ["Electrons: 16.4 mₑ along b, 19.5 along a and 790 normal to the ab plane, with a harmonic mean of 26.5. Their density-of-states mass, with all bands and valleys, is 11.7 mₑ. At the edge's own wavevector, the next band of its spin lies 0.08 eV higher. Among the states within 0.1 eV of the edge, that vertical distance falls to zero.", "The gap of these bands, 1.36 eV, is well under HSE06's, 2.58, so their edges may be other states than the real ones, or have other shapes.", "The magnetic cell is twice as large as the crystal's primitive cell. That folds the bands, so the next band can be the same one, brought from another wavevector."], "on_the_method": {"known_error": "We have no test on magnets or on bands as narrow as its electrons' and holes', whose masses depend strongly on the functional, and whose real carriers often hop as small polarons."}}, "run_times": {"this_property": ["r²SCAN+rVV10 single point with band energies, 4 runs (18 atoms, 64 k-points, spin-polarised): from 56 s (bands at 33 k-points) to 2.0 min (bands at 320 k-points) on 16 vCPUs (Intel Xeon), summing to 6.1 min.", "BoltzTraP2, band interpolation and Boltzmann transport (18 atoms, 8 bands, 82 irreducible k-points): 5 s on 4 vCPUs (Intel Xeon).", "Together these used 98 vCPU-minutes."]}}